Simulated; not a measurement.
{"formula": "Pr2O3", "space_group": "P-3m1", "property": "the f ion's valence, multiplet and levels, and the gap that they leave", "method": {"name": "the Hubbard-I limit, starting from the crystal as relaxed in r²SCAN", "program": "Elk 10.2.4; Quantum ESPRESSO 7.5 for the free ion's tabulated level and orbital", "run_in": "PBEsol", "as_run": ["Hubbard-I limit, from all-electron PBEsol without spin in Elk, with Pr's 4f electrons held in its core. The model omits their mixing with the bands, and their crystal field. The count is changed on every Pr at once, so a dilute one's levels may differ."], "by_quantity": ["band gap: PBEsol with Hubbard-I f levels; probably, if the other bands' is wider than in PBEsol", "effective moment of the f ion: the free ion's multiplets, at 300 K", "position of the lowest empty 4f level, valence of the f ion: Hubbard-I limit"], "in_general": "All-electron PBEsol holds the f electrons in the core. Half an electron more or fewer gives the energy to gain or lose one. The free ion's multiplets are added, scaled to the lanthanides' measured spectra and ionisation energies (NIST). Mixing, crystal field and relaxation are left out. The loss energy is within 0.4 eV of EuO's and Ce₂O₃'s measured gaps, the gain energy 1 eV under Eu₂O₃'s (arXiv:1203.6771, cond-mat/0503667). Elk gives the crystal's levels, Quantum ESPRESSO the free ion's level and orbital, and TRIQS its multiplets. Our own scripts integrate the orbital's repulsion, add these up and choose the valence.", "caveats": ["PBEsol puts the filled bands too high.", "The f level, and any gap that it sets, moves by about 0.3 eV with the size of the sphere in which the f electrons are held.", "A structure of 1926 has it in P321. This is the accepted one, in P-3m1.", "Our PAW files hold the 4f electrons of Pr in the core, as those of a trivalent ion, so its 4f moments and levels are left out unless a method treats that shell by name."]}, "notes": ["Hubbard-I limit, from all-electron PBEsol without spin in Elk, with Pr's 4f electrons held in its core. The model omits their mixing with the bands, and their crystal field. The count is changed on every Pr at once, so a dilute one's levels may differ."], "structure": {"cell": {"a": 3.895, "c": 6.087}, "sites": [["Pr", "2d", "1/3", "2/3", 0.2475], ["O", "1a", 0, 0, 0], ["O", "2d", "1/3", "2/3", 0.6453]], "relaxed_in": "r²SCAN", "starting_structure": "a calculated one from the Materials Project"}, "values": {"f_ion's_valence_in_the_Hubbard-I_limit": 3, "energy_to_lift_an_f_electron_into_the_empty_bands_in_the_Hubbard-I_limit_in_eV": 4.7, "energy_to_bring_an_electron_from_the_filled_bands_into_the_f_shell_in_the_Hubbard-I_limit_in_eV": 5.7, "gap_in_the_Hubbard-I_limit_where_it_is_zero_or_a_4f_level_sets_it_in_eV": "4.7 (probably, if the other bands' is wider than in PBEsol)", "PBEsol_gap_of_the_bands_other_than_f_at_the_valence_in_the_Hubbard-I_limit_in_eV": 3.6, "free_f_ion's_effective_moment_at_300_K_in_μB": 3.6}, "notes_on_the_results": {"notes": ["Pr is trivalent here, with two 4f electrons. For each Pr, it would cost 4.7 eV to lift one into the empty bands and 5.7 eV to bring one in from the filled bands.", "With trivalent Pr, the other bands have a gap of 3.6 eV, which PBEsol usually makes 1 to 2 eV too small. PBEsol puts the filled bands too high. With Eu³⁺ filling the cells of 15 hosts, the cost of gaining an electron came out 0.2 to 2 eV under the peak of its charge-transfer absorption in them (Dorenbos, J. Mater. Chem. C 11, 8129, 2023), and least so beside Ti, V or S. Since the other bands' true gap is wider, the smallest is probably that from 4f to the empty bands, here 4.7 eV.", "The cost of lifting an electron can lie well above the absorption edge where the empty bands are another cation's, and in some compounds of Ce and Pr.", "Before rounding, the two costs add up to 10.3 eV. Of that, 3.6 eV is the bands' gap, and −0.2 eV comes from Hund's rules and spin–orbit coupling. The other 6.9 eV is mostly the screened repulsion U between evenly spread 4f electrons, and partly the Fermi level's shift as the other bands fill or empty.", "The free ion's ground multiplet is ³H4, with g = 0.81 and a saturated moment of 3.2 μB, and the next lies 267 meV higher. Its effective moment at 300 K is 3.6 μB.", "Leaving the ion in an excited multiplet gives further strong peaks, which cost up to 3.1 eV more in inverse photoemission."], "on_the_method": {"caveats": ["Since the other bands' true gap is wider, the smallest is probably that from 4f to the empty bands, here 4.7 eV."]}}, "run_times": {"this_calculation": ["Elk, PBEsol all-electron ground state with f electrons in the core, 3 runs (5 atoms): 33 s each on 16 vCPUs (Intel Xeon), summing to 99 s."]}}